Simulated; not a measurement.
{"formula": "Li8TaNb7O24", "space_group": "R3", "property": "barrier to an ion's migration", "of": {"ion": "Li", "charge": 1, "mechanism": "interstitial", "path": "the easiest"}, "method": {"name": "r²SCAN in a supercell, on paths from nudged elastic bands in the learned potential PET-MAD", "program": "The DFT code, with UPET 0.3.1 and ASE 3.30 for the paths", "known_error": "For insulators' own interstitials we have compared only four barriers with measurements, and plain r²SCAN was 0.2 to 0.4 eV too low for F in three fluorites, and 0.06 for Ag in AgBr."}, "notes": ["The barrier is the least energy, above the lowest form of one isolated interstitial, at which the hops that were found join into an endless path. The energy to make the interstitial, its binding to other defects, and zero-point motion are left out.", "The supercell has 80 atoms and repeats every 10.3 Å, with the crystal's lattice held. The interstitial is made by adding Li⁺, against a uniform background charge, so no polaron goes with it.", "The potential's own values, the hops' lengths, the neighbours at the saddle and the size corrections come from structures that the learned potential PET-MAD relaxed and DFT didn't. The potential was trained on r²SCAN, and has no notion of charge.", "Each energy has its own size correction, for the strain between the defect and its periodic copies, which the potential finds in a cell of 320 atoms.", "Fixed settings of the search for hops, unless a run says otherwise: BFGS relaxes the defect's forms to 0.015 eV/Å or for 150 steps, whichever comes first. A band starts with 5 to 9 images between its ends, and has springs of 1 eV/Å² and the improved tangent. FIRE moves it to 0.3 eV/Å or for 25 steps, and then, with its top image climbing and looser limits for the others, to 0.04 eV/Å or for 80 steps. A band that passes a resting place is split there. A top image that hasn't settled is then moved on its own, by BFGS. A hop is given up if its ends relax to other places, if over 0.12 eV/Å is left on its top image, or if an atom jumps over 2.2 Å between images. In a larger cell BFGS relaxes each form and saddle to 0.01 eV/Å or for 110 steps, with a saddle kept from moving along its band. Any band still running 120 minutes into the search is stopped, and so is any relaxation at 180 minutes.", "Fixed settings of DFT's correction of a hop: it takes up to 10 quasi-Newton steps, which start from the potential's force constants and move no atom over 0.2 Å. They end once the next is predicted to change the energy by under 0.02 eV, or 0.06 after the last that is allowed, and that change is added. A saddle whose first forces reach 0.15 eV/Å (rms) is also tested by a step off it, if any step is left.", "The values leave out spin–orbit coupling.", "The remaining notes are on the crystal's structure and ground state.", "In a wide-gap oxide of Ti, V, Nb, Ta, Mo or W, the gap in r²SCAN is typically 0 to 15% below the measured edge of absorption, by our tests."], "caution": "Some of these results are doubtful; see the notes after them.", "structure": {"cell": {"a": 10.274, "c": 13.874}, "sites": [["Li", "3a", 0, 0, 0], ["Li", "3a", 0, 0, 0.4978], ["Li", "9b", 0.0001, 0.4999, 0.4984], ["Li", "9b", 0.1666, 0.8326, 0.3323], ["Ta", "3a", 0, 0, 0.7836], ["Nb", "3a", 0, 0, 0.2802], ["Nb", "9b", 0.0021, 0.5017, 0.281], ["Nb", "9b", 0.1666, 0.8334, 0.1135], ["O", "9b", 0.0222, 0.1717, 0.2171], ["O", "9b", 0.022, 0.3508, 0.7168], ["O", "9b", 0.0225, 0.6721, 0.2174], ["O", "9b", 0.0237, 0.8515, 0.7173], ["O", "9b", 0.1494, 0.4777, 0.217], ["O", "9b", 0.1497, 0.6719, 0.7173], ["O", "9b", 0.1616, 0.0185, 0.8834], ["O", "9b", 0.1615, 0.1445, 0.3839]], "relaxed_in": "r²SCAN", "starting_structure": "an ordered model of a disordered alloy, made by putting other elements into a structure from the Materials Project or the Crystallography Open Database and relaxing it with the learned potential PET-OMat"}, "values": {"barrier_eV": 0.84, "path_crosses_the_crystal": "in all three directions", "hops_calculated_in_DFT": [{"between": "form B and form C", "atoms_move_by_Å": [3.04, 1.63], "saddle_above_the_lowest_form_eV": 0.83}, {"between": "form A and form B", "atoms_move_by_Å": [3.03, 1.63], "saddle_above_the_lowest_form_eV": 0.83}, {"between": "form A and form B", "atoms_move_by_Å": [3.04, 1.65], "saddle_above_the_lowest_form_eV": 0.84}, {"between": "form B and form C", "atoms_move_by_Å": [3.05, 1.63], "saddle_above_the_lowest_form_eV": 0.84}, {"between": "form C and form D", "atoms_move_by_Å": [3.04, 1.62], "saddle_above_the_lowest_form_eV": 0.84}, {"between": "form B and form C", "atoms_move_by_Å": [3.04, 1.63], "saddle_above_the_lowest_form_eV": 0.85}, {"between": "form B and form C", "atoms_move_by_Å": [3.06, 1.63], "saddle_above_the_lowest_form_eV": 0.85}, {"between": "form C and form D", "atoms_move_by_Å": [3.04, 1.63], "saddle_above_the_lowest_form_eV": 0.87}], "energy_above_the_lowest_form_eV": {"form A": 0.0, "form B": 0.04, "form C": 0.05, "form D": 0.08}, "neighbours_of_the_ion_that_moves_farthest": {"at_the_limiting_saddle": "2 O at 1.72 to 1.77 Å, 3 more O at 2.05 to 2.42 Å and 4 Nb at 2.55 to 2.87 Å", "nearest_other_atom_there": "Li at 2.46 Å", "nearest_O_there_had_they_not_moved": "1.45 to 1.60 Å", "nearest_O_when_it_is_on_its_lattice_site": "6 at 2.05 to 2.23 Å"}, "size_correction_in_the_barrier_eV": -0.01, "by_the_learned_potential_alone": {"barrier_eV": 0.78, "energies_along_the_limiting_hop_without_size_correction_eV": [0.0, 0.26, 0.64, 0.79, 0.5, 0.2, 0.03], "limiting_hop_bows_by_Å": 0.1}}, "ground_state": {"method": "r²SCAN", "program": "dft", "energy_above_hull_meV_per_atom": 0, "magnetic_order": "none"}, "notes_on_the_results": {"notes": ["As the potential relaxes it, without DFT, the interstitial can rest in several forms. Form A is at (0.33, 0.67, 0.28), with 6 O at 2.02 to 2.11 Å and 1 Ta at 2.51 Å. Form B, which is 0.03 eV higher, is at (0.00, 0.50, 0.12), with 6 O at 2.02 to 2.12 Å and 1 Nb at 2.49 Å. Form C, which is 0.05 eV higher, is at (0.17, 0.33, 0.95), with 6 O at 2.02 to 2.12 Å and 1 Nb at 2.48 Å. Form D, which is 0.08 eV higher, is at (0.33, 0.67, 0.78), with 6 O at 2.01 to 2.11 Å and 1 Nb at 2.47 Å.", "For the lowest interstitial, the limiting saddle, the other forms and the other saddles, DFT's energy is that of a structure which the potential relaxed and DFT didn't, since DFT's forces on it were already small.", "On the potential's interstitial and saddle, r²SCAN found forces of 0.06 eV/Å (rms), so small that the energy to be gained by relaxing was only estimated.", "In the supercell the potential has 0.79 eV for the saddle that limits its own easiest path, and on the same structures, with no atom moved, a second potential, PET-OMat, has 0.90 eV.", "The search follows a limited number of forms and hops, and can miss a lower path. Of 32 candidate hops, 9 were followed to a saddle, and 1 of those proved to be several hops in a row."]}, "run_times": {"this_property": ["The learned potential PET-MAD, relaxations and nudged elastic bands for an interstitial's hops (81 atoms, at least 9 paths, minima and saddles relaxed again with 321 atoms): 27 min on 16 vCPUs (AMD EPYC).", "The learned potential PET-MAD, finite-difference Hessian to precondition DFT's steps, 12 runs (81 atoms): 63 s to 1.8 min each on 4 vCPUs (AMD EPYC), summing to 18 min.", "r²SCAN single point, 12 runs (81 atoms, 1 k-point, charged cell): 12 to 22 s each on 4 vCPUs, summing to 4.0 min.", "Together these used 8.8 vCPU-hours."]}}